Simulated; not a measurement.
{"material": "amorphous SiO₂/largely crystalline HfO₂ with an oxide layer of 75% Sn and 25% Na", "family": "dipole layers between amorphous silica and largely crystalline hafnia", "design": {"dopant": "Na", "codopant": "Sn", "share": 75}, "added_cations_1e14_per_cm2": {"Na": 1.81, "Sn": 5.44}, "method": "Learned potentials made this structure. NEP89 quenched the two films, and PET-MAD relaxed them, and then, with every mass set to 25 u, melted the middle of the stack at 5000 K, held it at 3200 K for 4.5 ps, cooled it to 1400 K in 9 ps and then to 100 K, and relaxed it. r²SCAN at 500 eV (PAW, Γ point, dipole correction) then relaxed it for up to 12 steps, towards 0.12 eV/Å. Atoms tagged 0 stayed where the potentials put them, and those tagged 2 moved as one body. The undoped stacks' and crystalline oxides' values were calculated beforehand in the DFT code, with the same PAW files. A threshold shift is the vacuum step of a blank, which is the same stack with a layer of HfO₂, less this stack's.", "check_against_measurements": "This method missed its check: for six elements, differences between mean shifts were 0.32 V off, where 0.25 was allowed and predicting no change gives 0.44. That supports a large change's direction, and not its size. The other quantities are unchecked. No measured shift was compared for Na. No measured shift was compared for Sn.", "limits": "There is no silicon channel, gate metal or fixed charge, and the layer was put at the interface by hand. The potentials have no explicit long-range electrostatics. PET-MAD's energies favour large dipoles more than r²SCAN's do, so it probably exaggerates differences between layers. The slab's free faces can set its gap. The melt's height is fixed by an assumed volume for each oxide, which the added thickness mostly repeats.", "note": "This is one small glass. Its step scatters from glass to glass by 0.6 to 1.2 V, depending on the layer, so only the mean of many is a prediction. A state's shares are as the DFT code divides it among the atoms, and another division would give other shares.", "zero_of_the_shifts": "The blank only adds HfO₂ to HfO₂, which should shift nothing, yet its vacuum step lies 0.26 ± 0.05 V from that of the stack with no layer, for an unknown cause. So the zero of these shifts is unsure by about that much, and those from the blank were mostly more negative than the measured ones.", "threshold_shift_of_all_cells_V": {"mean": -0.454, "standard_error": 0.077, "cells": 123, "mean_from_the_stack_with_no_layer": -0.196}, "r2SCAN": {"vacuum_step_hafnia_less_silica_eV": -0.691, "slab_gap_eV": 2.522, "highest_filled_state_shares": {"O": 0.95, "Si": 0.01, "Hf": 0.04, "Na": 0.0, "Sn": 0.0}, "lowest_empty_state_shares": {"O": 0.55, "Si": 0.01, "Hf": 0.05, "Na": 0.01, "Sn": 0.38}, "threshold_shift_V": -0.691, "largest_force_left_eV_per_angstrom": 0.087, "dopants": {"Na": {"effective_coordination_number": 4.45, "oxygen_bond_angstrom": 2.432, "share_of_its_oxygens_on_Si": 0.78, "share_of_its_oxygens_on_Hf": 0.33}, "Sn": {"effective_coordination_number": 4.91, "oxygen_bond_angstrom": 2.031, "share_of_its_oxygens_on_Si": 0.35, "share_of_its_oxygens_on_Hf": 0.52}}, "Si_O_Si_bridges": 43, "oxygens_on_one_Si": 10, "O_O_bonds": 0}, "structure_from_the_learned_potentials": {"cell_angstrom": [10.5, 10.5, 29.0], "elements": "O O O O O O O O Si O Si O O O Si O Si O O Si O Si O O Si Si Si O O O Si O O O Si O Si O O O Si O O O O O O O O Si Si Si Si O Si O O O O Si O O Si O Si O Si O O O Si Si Hf O O Hf Hf O O O O Hf O O O O O Hf O Hf O O O O Hf O O Hf O Hf O Hf O O O O O O Hf O O O O Hf Hf Hf O Hf O O Hf O O O Hf O Hf O O O Hf Hf O O Hf O Hf O O O Hf O Hf O O O Na Sn O Sn O O O O Na Sn O Sn O O Sn O O O Sn", "tags": "001010101101101100101000000111100101010101101000101000101111001110101011212122221212212111121121211212122211222212112122112122122122112111121211111111111111111111111", "positions_angstrom": [[5.346, 7.885, 5.478], [6.791, 5.822, 5.879], [5.943, 0.298, 9.903], [0.037, 2.566, 6.694], [6.104, 6.322, 11.838], [3.437, 4.273, 8.113], [8.624, 5.37, 12.063], [1.665, 0.792, 5.726], [3.598, 8.973, 11.025], [7.984, 1.854, 10.485], [1.586, 2.216, 6.488], [7.255, 4.905, 9.893], [10.121, 8.266, 10.914], [2.336, 8.826, 7.225], [7.516, 0.606, 9.547], [1.99, 3.26, 10.218], [7.77, 0.373, 6.327], [4.191, 5.452, 5.855], [6.358, 3.898, 12.22], [1.474, 7.513, 7.701], [5.181, 1.568, 12.024], [8.383, 5.905, 6.148], [7.542, 0.557, 7.923], [5.347, 9.317, 7.675], [9.937, 8.491, 5.938], [5.214, 8.133, 8.789], [2.143, 9.734, 5.864], [9.965, 2.107, 14.032], [4.932, 8.681, 11.931], [3.843, 8.279, 9.604], [8.898, 9.183, 11.417], [5.153, 6.782, 7.874], [8.458, 3.424, 8.014], [0.164, 3.748, 12.04], [2.932, 2.97, 8.928], [3.484, 0.074, 10.867], [5.375, 6.476, 6.277], [7.652, 8.354, 12.075], [8.534, 5.994, 7.774], [2.228, 8.315, 11.614], [9.028, 3.075, 6.516], [9.633, 5.425, 17.14], [9.865, 4.958, 9.788], [8.937, 9.77, 6.028], [2.563, 0.137, 14.954], [9.098, 7.178, 5.402], [3.725, 9.862, 5.423], [1.899, 6.135, 6.921], [8.415, 9.86, 10.039], [8.52, 4.809, 8.884], [6.27, 7.866, 11.445], [2.922, 4.879, 6.682], [5.168, 9.394, 6.046], [10.449, 7.977, 7.393], [4.572, 7.025, 15.318], [0.84, 8.941, 5.159], [6.411, 7.988, 9.835], [2.159, 2.198, 12.798], [7.464, 1.827, 13.37], [1.252, 2.597, 11.524], [6.382, 10.398, 5.613], [2.355, 1.893, 7.875], [1.023, 7.535, 10.804], [4.267, 2.298, 9.584], [6.069, 2.527, 12.995], [8.192, 1.866, 5.819], [4.724, 1.112, 10.554], [2.261, 3.598, 5.891], [1.484, 7.229, 9.3], [8.988, 4.465, 5.664], [10.084, 5.087, 11.389], [7.101, 5.102, 11.496], [3.963, 2.434, 23.415], [7.793, 0.33, 15.804], [2.674, 4.187, 23.785], [6.994, 9.154, 16.351], [1.297, 4.185, 22.316], [0.175, 9.436, 22.019], [7.955, 5.929, 21.825], [7.949, 9.43, 21.824], [6.821, 2.328, 18.109], [3.96, 9.434, 23.416], [6.713, 4.073, 20.166], [5.428, 5.934, 22.018], [5.114, 7.684, 23.837], [5.098, 2.628, 14.276], [2.701, 9.434, 21.833], [5.576, 0.648, 18.495], [5.225, 4.549, 16.538], [0.258, 4.178, 18.444], [9.351, 7.286, 19.306], [7.919, 7.682, 23.777], [4.095, 0.422, 19.805], [1.324, 5.972, 18.215], [1.296, 7.686, 22.317], [6.909, 5.563, 18.103], [2.668, 0.684, 23.787], [2.816, 9.329, 19.763], [1.48, 7.773, 20.255], [3.965, 5.934, 23.413], [6.771, 0.793, 20.188], [6.548, 4.185, 22.31], [1.525, 0.723, 20.13], [10.36, 7.686, 23.841], [5.116, 4.184, 23.838], [2.671, 7.687, 23.789], [5.114, 9.935, 16.814], [9.424, 2.476, 17.852], [9.208, 9.434, 23.408], [2.705, 5.938, 21.832], [0.178, 2.436, 22.019], [5.424, 9.436, 22.02], [1.512, 4.161, 20.177], [9.21, 2.435, 23.409], [2.914, 9.08, 16.215], [0.348, 0.69, 18.274], [5.111, 0.685, 23.84], [2.867, 2.425, 19.667], [7.918, 0.686, 23.773], [10.358, 0.685, 23.837], [10.402, 7.409, 17.401], [9.327, 0.661, 19.727], [7.921, 4.187, 23.786], [9.271, 4.223, 19.771], [6.541, 0.686, 22.308], [7.952, 2.443, 21.825], [8.48, 9.182, 19.696], [0.18, 5.937, 22.024], [10.362, 4.183, 23.839], [7.911, 3.854, 15.452], [1.295, 0.685, 22.315], [9.21, 5.933, 23.411], [3.906, 7.714, 19.466], [0.249, 1.425, 11.092], [6.544, 7.686, 22.307], [3.965, 5.766, 14.425], [2.722, 6.145, 19.689], [2.135, 9.928, 17.929], [9.988, 9.326, 18.136], [2.703, 2.432, 21.834], [7.974, 5.936, 19.781], [5.425, 2.436, 22.02], [8.16, 2.356, 19.658], [4.322, 2.289, 18.205], [7.168, 9.566, 18.254], [9.313, 10.16, 12.598], [4.345, 0.056, 13.646], [8.821, 2.054, 15.804], [1.484, 2.52, 18.232], [1.384, 1.67, 14.654], [1.202, 8.022, 16.017], [2.172, 3.322, 15.47], [3.812, 7.257, 16.72], [0.161, 1.067, 16.214], [2.037, 7.042, 13.774], [5.549, 3.972, 18.406], [4.055, 8.377, 14.543], [9.089, 1.576, 12.215], [3.92, 4.46, 19.468], [7.02, 7.685, 20.247], [7.721, 5.665, 16.282], [0.762, 6.185, 11.691], [8.502, 7.614, 16.419], [6.234, 7.09, 15.486], [3.98, 3.938, 15.198]]}, "structure_after_r2SCAN": {"cell_angstrom": [10.5, 10.5, 29.0], "elements": "O O O O O O O O Si O Si O O O Si O Si O O Si O Si O O Si Si Si O O O Si O O O Si O Si O O O Si O O O O O O O O Si Si Si Si O Si O O O O Si O O Si O Si O Si O O O Si Si Hf O O Hf Hf O O O O Hf O O O O O Hf O Hf O O O O Hf O O Hf O Hf O Hf O O O O O O Hf O O O O Hf Hf Hf O Hf O O Hf O O O Hf O Hf O O O Hf Hf O O Hf O Hf O O O Hf O Hf O O O Na Sn O Sn O O O O Na Sn O Sn O O Sn O O O Sn", "tags": "001010101101101100101000000111100101010101101000101000101111001110101011212122221212212111121121211212122211222212112122112122122122112111121211111111111111111111111", "positions_angstrom": [[5.346, 7.885, 5.478], [6.791, 5.822, 5.879], [5.975, 0.326, 9.914], [0.037, 2.566, 6.694], [6.112, 6.341, 11.824], [3.437, 4.273, 8.113], [8.642, 5.418, 12.041], [1.665, 0.792, 5.726], [3.611, 8.99, 11.031], [8.063, 1.854, 10.468], [1.586, 2.216, 6.488], [7.259, 4.904, 9.891], [10.139, 8.238, 10.932], [2.336, 8.826, 7.225], [7.551, 0.612, 9.548], [1.969, 3.292, 10.185], [7.77, 0.373, 6.327], [4.191, 5.452, 5.855], [6.392, 3.926, 12.225], [1.474, 7.513, 7.701], [5.227, 1.594, 12.029], [8.383, 5.905, 6.148], [7.542, 0.557, 7.923], [5.347, 9.317, 7.675], [9.937, 8.491, 5.938], [5.214, 8.133, 8.789], [2.143, 9.734, 5.864], [10.069, 2.108, 14.006], [4.957, 8.703, 11.913], [3.849, 8.295, 9.606], [8.925, 9.18, 11.412], [5.153, 6.782, 7.874], [8.458, 3.424, 8.014], [0.09, 3.697, 11.969], [2.932, 2.97, 8.928], [3.508, 0.09, 10.879], [5.375, 6.476, 6.277], [7.668, 8.366, 12.065], [8.534, 5.994, 7.774], [2.25, 8.308, 11.616], [9.028, 3.075, 6.516], [9.824, 5.539, 17.027], [9.873, 4.973, 9.764], [8.937, 9.77, 6.028], [2.704, 0.187, 14.869], [9.098, 7.178, 5.402], [3.725, 9.862, 5.423], [1.899, 6.135, 6.921], [8.444, 9.852, 10.03], [8.52, 4.809, 8.884], [6.286, 7.883, 11.433], [2.922, 4.879, 6.682], [5.168, 9.394, 6.046], [10.449, 7.977, 7.393], [4.739, 7.07, 15.285], [0.84, 8.941, 5.159], [6.421, 7.999, 9.823], [2.219, 2.314, 12.764], [7.535, 1.847, 13.328], [1.273, 2.607, 11.495], [6.382, 10.398, 5.613], [2.355, 1.893, 7.875], [1.046, 7.518, 10.81], [4.258, 2.305, 9.603], [6.138, 2.545, 12.986], [8.192, 1.866, 5.819], [4.749, 1.129, 10.57], [2.261, 3.598, 5.891], [1.494, 7.235, 9.298], [8.988, 4.465, 5.664], [10.088, 5.089, 11.365], [7.118, 5.128, 11.491], [4.14, 2.564, 23.347], [7.951, 0.432, 15.763], [2.851, 4.317, 23.717], [7.159, 9.254, 16.304], [1.474, 4.316, 22.247], [0.352, 9.566, 21.951], [8.132, 6.059, 21.756], [8.126, 9.561, 21.756], [6.997, 2.442, 18.027], [4.136, 9.564, 23.348], [6.878, 4.205, 20.094], [5.605, 6.065, 21.949], [5.291, 7.814, 23.768], [5.201, 2.65, 14.293], [2.878, 9.564, 21.764], [5.751, 0.763, 18.428], [5.349, 4.64, 16.489], [0.432, 4.302, 18.376], [9.515, 7.391, 19.238], [8.096, 7.812, 23.709], [4.281, 0.532, 19.727], [1.48, 6.095, 18.154], [1.474, 7.817, 22.249], [7.102, 5.658, 18.007], [2.846, 0.814, 23.719], [3.008, 9.438, 19.707], [1.658, 7.9, 20.179], [4.142, 6.064, 23.345], [6.947, 0.925, 20.113], [6.725, 4.315, 22.242], [1.704, 0.848, 20.057], [10.537, 7.816, 23.772], [5.292, 4.314, 23.77], [2.848, 7.817, 23.72], [5.274, 10.032, 16.748], [9.591, 2.598, 17.79], [9.385, 9.564, 23.34], [2.882, 6.068, 21.764], [0.354, 2.566, 21.951], [5.601, 9.566, 21.952], [1.686, 4.29, 20.104], [9.387, 2.565, 23.341], [3.088, 9.156, 16.169], [0.532, 0.789, 18.238], [5.288, 0.815, 23.772], [3.033, 2.56, 19.602], [8.095, 0.817, 23.705], [10.535, 0.815, 23.769], [10.576, 7.528, 17.344], [9.503, 0.795, 19.665], [8.098, 4.317, 23.718], [9.434, 4.356, 19.686], [6.718, 0.816, 22.24], [8.129, 2.573, 21.757], [8.655, 9.302, 19.636], [0.357, 6.067, 21.956], [10.539, 4.313, 23.771], [8.106, 3.953, 15.382], [1.472, 0.816, 22.247], [9.386, 6.063, 23.343], [4.09, 7.83, 19.397], [0.34, 1.365, 11.108], [6.721, 7.816, 22.239], [4.106, 5.821, 14.389], [2.895, 6.271, 19.621], [2.309, 10.009, 17.869], [10.16, 9.438, 18.091], [2.88, 2.562, 21.765], [8.133, 6.066, 19.717], [5.602, 2.566, 21.951], [8.331, 2.479, 19.593], [4.497, 2.415, 18.16], [7.353, 9.696, 18.189], [9.339, 10.156, 12.592], [4.58, 0.06, 13.697], [8.977, 2.153, 15.79], [1.66, 2.647, 18.169], [1.519, 1.723, 14.613], [1.373, 8.114, 15.951], [2.283, 3.394, 15.42], [3.975, 7.323, 16.685], [0.334, 1.159, 16.187], [2.14, 7.095, 13.84], [5.723, 4.09, 18.343], [4.23, 8.426, 14.506], [9.166, 1.573, 12.202], [4.096, 4.593, 19.398], [7.191, 7.818, 20.166], [7.927, 5.774, 16.196], [0.801, 6.145, 11.668], [8.678, 7.73, 16.353], [6.404, 7.138, 15.425], [4.097, 4.0, 15.18]]}, "run_times": ["melt and quench of 2 cells with the learned potential PET-MAD, 64 runs (165 atoms): 2,116 to 9,102 s each on 4 vCPUs (AMD EPYC, Intel Xeon).", "r²SCAN relaxation, 128 runs (165 atoms): 138 to 1,027 s each on 16 vCPUs (AMD EPYC, Intel Xeon).", "HSE06 single point, 4 runs (165 atoms): 750 to 912 s each on 16 vCPUs (Intel Xeon)."]}